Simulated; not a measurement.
{"formula": "EuCrO4", "space_group": "I4_1/amd", "property": "band gap", "method": {"name": "HSE06, without phonons or spin–orbit coupling", "program": "dft", "known_error": "In our tests on 44 magnetic insulators of 3d metals, HSE06 missed the measured gap, mostly an edge of absorption, by 0.7 eV on average, and was usually too wide."}, "notes": ["The least direct gap is taken within one spin.", "HSE06's band edges were sought on its k-mesh, at points where the ground state's bands lie at or near their edges, and where its own levels pointed to a narrower gap. So a place that symmetry doesn't fix is usually taken from those bands, and is only rough.", "HSE06 can hold up moments and open a false gap in a compound that is really a metal, as many with one d electron or a mixed valence are.", "HSE06 with spin–orbit coupling isn't set up here for magnets.", "Spin–orbit coupling, which is left out, splits a partly filled f shell, and may change this gap markedly.", "Coordinates of k are in the reciprocal axes of the conventional cell.", "The remaining notes are on the crystal's structure and ground state.", "r²SCAN can make the volume of a compound of divalent Eu 5% too small. It also binds trivalent Eu too weakly, by about 0.6 eV for each Eu atom beyond its usual error, in our test against measurement.", "r²SCAN can give a metal moments that are too large, or that the real one lacks, and can choose the wrong order."], "caution": "The crystal's structure or ground state is in some doubt; see the notes after the results.", "structure": {"origin_choice": 2, "cell": {"a": 7.328, "c": 6.371}, "sites": [["Eu", "4a", 0, 0.75, 0.125], ["Cr", "4b", 0, 0.25, 0.375], ["O", "16h", 0, 0.071, 0.2138]], "relaxed_in": "r²SCAN", "starting_structure": "a measured one from the Crystallography Open Database"}, "values": {"band_gap_eV": 0.86, "gap_type": "indirect", "valence_top_at": "zone-boundary point k = (0.5, 0, 0.5)", "conduction_bottom_at": "near k = (0.13, 0, 0.67)", "least_direct_gap_eV": 0.92, "least_direct_gap_at": "near k = (0.29, 0.23, 0.59)", "band_gap_with_spin_orbit_eV": null}, "ground_state": {"method": "r²SCAN", "program": "dft", "energy_above_hull_meV_per_atom": 0, "band_gap_eV": 0.0, "magnetic_order": "ferromagnetic"}, "notes_on_the_results": {"notes": ["Both edges belong to the majority spin.", "The structure was relaxed as a metal's, since r²SCAN leaves it no gap.", "The remaining notes are on the crystal's structure and ground state.", "Its Eu has a moment of about 6 μB, which marks it as trivalent, or nearly so. The real trivalent ion has no moment in its ground state, since its orbital moment, which is left out here, cancels its spin. r²SCAN also puts its one empty majority-spin 4f level at or just above the Fermi level, which closes any real gap or makes it far too narrow.", "The Cr ions lie on a symmetry axis and, by a rough count from the net moment, may have their d level partly filled, and no run started from a Jahn–Teller distortion that alternates from ion to ion. So r²SCAN could have missed a gap that needs such a distortion, or an order of the orbitals or charges.", "r²SCAN puts europium's filled 4f states too high, which often closes a gap, and then makes its magnetic order unreliable. In that functional the crystal's electrons nearly fill whole bands, so the real one may well be a semiconductor."]}, "run_times": {"this_property": ["HSE06 single point with band energies, 4 runs (12 atoms, 5×5×5 k-mesh, spin-polarised): from 66 s (bands at 17 k-points) to 72 s (bands at 11 k-points) on 16 vCPUs (AMD EPYC), summing to 4.6 min.", "PBEsol+U single point (12 atoms, 3×3×3 k-mesh, spin-polarised): 34 s on 4 vCPUs (AMD EPYC).", "PBEsol+U search for the lowest filling of the orbitals (12 atoms, 3×3×3 k-mesh, spin-polarised, light settings): 97 s on 4 vCPUs (AMD EPYC).", "PBEsol+U single point (12 atoms, 3×3×3 k-mesh, spin-polarised): 8 s on 4 vCPUs (AMD EPYC).", "HSE06 single point with band energies (12 atoms, 5×5×5 k-mesh, bands at 10 k-points, spin-polarised): 7.0 min on 16 vCPUs (AMD EPYC).", "Together these used 3.3 vCPU-hours."]}}